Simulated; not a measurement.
{"formula": "GaAl3P4", "space_group": "P-43m", "property": "point defect", "of": {"defect": "Mg on Ga's site"}, "method": {"name": "DD-RSH-CAM supercell at one k-point, with the atoms relaxed from where r²SCAN left them after a search in PBEsol, and corrected for its size, with r²SCAN's changes of energy in a larger supercell of 96 atoms", "program": "VASP 6.6.1, with our DFT code for the band gap and the permittivities, and pydefect 0.10.1 for the correction", "known_error": "Four deep acceptors' levels were 0.4 to 1.2 eV deeper than measured; those tests had no larger supercell and no relaxation in the hybrid."}, "notes": ["The remaining notes are on the crystal's structure and ground state.", "The gap in r²SCAN is typically 20 to 30% too narrow, by our tests."], "caution": "Some of these results are doubtful; see the notes after them.", "values": {"stable_charges": null, "transition_levels": null}, "structure": {"cell": {"a": 5.474}, "sites": [["Ga", "1a", 0, 0, 0], ["Al", "3c", 0, 0.5, 0.5], ["P", "4e", 0.2502, 0.2502, 0.2502]], "relaxed_in": "r²SCAN", "starting_structure": "an ordered model of a disordered alloy, made by putting other elements into a structure from the Materials Project or the Crystallography Open Database and relaxing it with the learned potential PET-OMat"}, "ground_state": {"method": "r²SCAN", "program": "our DFT code", "energy_above_hull_meV_per_atom": 3, "magnetic_order": "none"}, "notes_on_the_results": {"notes": ["Charges from +3 to −1 were calculated, in a supercell of 48 atoms whose images lie 9.5 Å apart. There, at one mean-value k-point, away from Γ, VASP relaxed 13 defect structures with PBEsol, and then, with r²SCAN, the best at each charge that the defect held. A relaxation stops, often at its first step in the second functional, once it is predicted to gain under 4 meV more in the first or 8 meV in the second, and that gain is counted. One that runs out of steps may have up to 50 meV left. The size correction (after Kumagai and Oba) uses a static permittivity of 10.0.", "VASP then relaxed the perfect cell and four of the defect's structures in DD-RSH-CAM, on the same lattice. The perfect cell's atoms moved by up to 0.01 Å, which gained 0.01 eV, and the defect's structures were given the same moves beforehand. The valence-band top is the perfect cell's highest level, moved by r²SCAN's step from its k-point to the true top, and the gap of 2.5 eV is DD-RSH-CAM's by our DFT code. DD-RSH-CAM's share of exact exchange falls from 100% at short range to 13% at long range, which is the inverse of the crystal's electronic permittivity, and is half way between at 0.4 Å.", "With r²SCAN, VASP also relaxed the states that are stable or nearly so in a larger supercell, of 96 atoms whose images lie 13.4 Å apart, and corrected them likewise. That changed their energies by +0.02 eV at −1. DD-RSH-CAM wasn't run in that cell, and its energies at those charges are given the same changes.", "Its levels in DD-RSH-CAM aren't settled, since at a charge of 0 a carrier has a wide orbital, which in so small a cell gains up to 0.2 eV too much by exchange with itself.", "Counting from the valence-band top, the study from r²SCAN's energies, in HSE06's gap of 2.3 eV, has (0/−1) shallow, about 0.12 eV from the valence-band top by a hydrogen-like model.", "These further numbers aren't settled. By DD-RSH-CAM's own states, at +2, +1, 0 and −1, (0/−1) lies 0.23 eV above the valence-band top. The energy of so spread a hole depends on the cell. At its one k-point, the perfect crystal's highest filled level lies 0.48 eV below the valence-band top, and the hole gains up to 0.24 eV by exchange with itself."]}, "run_times": {"this_property": ["Our DFT code, r²SCAN DFPT permittivity and Born charges with their ground state (8 atoms, 5×5×5 k-mesh, 5×5×5 k-mesh for the density and further k-points of its own for the field's response): 14 s on 4 vCPUs (AMD EPYC).", "Our DFT code, RPA@r²SCAN dielectric matrix at one q-point with its ground state (8 atoms, 4 k-points, 684 empty bands, 150 eV screening cutoff): 8 s on 16 vCPUs (AMD EPYC).", "Our DFT code, DD-RSH-CAM single point (8 atoms, 54 k-points): 11 s on 16 vCPUs (AMD EPYC).", "Our DFT code, DD-RSH-CAM's screened stand-in single point with band energies (8 atoms, 54 k-points, bands at 1 k-point): 16 s on 16 vCPUs (AMD EPYC).", "Our DFT code, r²SCAN single point (8 atoms, 54 k-points): 3 s on 4 vCPUs (AMD EPYC 9R45).", "Our DFT code, HSE06 single point with band energies (8 atoms, 54 k-points, bands at 1 k-point): 11 s on 16 vCPUs (AMD EPYC).", "Our DFT code, r²SCAN single point with band energies (8 atoms, 108 k-points, bands at 4 k-points): 4 s on 4 vCPUs (AMD EPYC).", "Our DFT code, r²SCAN DFPT Γ-point phonons, permittivity and Born charges with their ground state (8 atoms, 5×5×5 k-mesh, 5×5×5 k-mesh for the density and further k-points of its own for the field's response): 39 s on 4 vCPUs (Intel Xeon 6975P-C).", "pydefect, finite-size charge corrections, 17 runs: 2 s each on 4 vCPUs (AMD EPYC), summing to 34 s.", "Its runs, timed or not, include those on the perfect crystal, and the semilocal search for the defect's structures."]}}